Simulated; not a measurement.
{"formula": "Th2NpN5", "space_group": "C2/c", "property": "spin–orbit splittings at the band edges", "method": {"name": "r²SCAN with spin–orbit coupling", "program": "dft", "known_error": "In our tests on 11 semiconductors with no atom heavier than tellurium, r²SCAN's split-off energies were typically 5% under the measured ones (in Carrier and Wei, arXiv:cond-mat/0403409), while its gaps are usually too narrow, and its spin splittings have had only one test against measurement (Sakano et al., arXiv:1205.3005)."}, "notes": ["The bands, and so the gap, were made self-consistent with spin–orbit coupling, with no atom moved.", "The crystal has an inversion, which with time reversal keeps every level twofold, so no band's spins are split.", "Coordinates of k are in the reciprocal axes of the conventional cell.", "The remaining notes are on the crystal's structure and ground state.", "The ground state's two gaps alone don't show whether spin–orbit coupling has inverted the bands.", "With spin–orbit coupling a gap in r²SCAN is usually too narrow, unless the bands are inverted, so it needn't be nearer the real one than the gap without."], "structure": {"cell": {"a": 11.782, "b": 5.646, "c": 7.923, "beta": 110.58}, "sites": [["Th", "8f", 0.1686, 0.4662, 0.3292], ["Np", "4a", 0, 0, 0], ["N", "4e", 0, 0.1714, 0.25], ["N", "8f", 0.1294, 0.2272, 0.0273], ["N", "8f", 0.156, 0.2511, 0.6009]], "relaxed_in": "r²SCAN", "starting_structure": "a calculated one from the Alexandria database"}, "values": {"r²SCAN_gap_without_the_coupling_eV": 0.76, "r²SCAN_gap_with_the_coupling_eV": 0.55, "valence_top_at": "zone-boundary point k = (1, 0, 0)", "conduction_bottom_at": "zone-boundary point k = (1, 0, 0)", "valence_spin_splitting_meV": 0, "valence_spin_splitting_coefficient_α_eV_Å": 0, "conduction_spin_splitting_meV": 0, "conduction_spin_splitting_coefficient_α_eV_Å": 0}, "ground_state": {"method": "r²SCAN", "program": "dft", "energy_above_hull_meV_per_atom": 65, "magnetic_order": "none"}, "notes_on_the_results": {"notes": ["Without the coupling, neither edge is a threefold level that lies clear of the other bands, so no split-off energy is given.", "The remaining notes are on the crystal's structure and ground state.", "At its size, the gap in r²SCAN is typically 20 to 40% too narrow, by our tests, and can be under half the real one."]}, "run_times": {"this_property": ["r²SCAN+SOC single point with band energies (16 atoms, 72 k-points, with a search for the band edges over many further k-points): 3.1 min on 16 vCPUs (AMD EPYC)."]}}